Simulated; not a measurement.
{"material": "amorphous Hf₅₂Si₂₆La₂₂ oxide", "family": "amorphous high-κ oxides", "design": {"base": "Hf", "second": "Si", "second_percent": 26, "third": "La", "third_percent": 22, "fourth": null, "fourth_percent": 0, "nitrogen": 0}, "nominal_atomic_percent": {"Hf": 17.99, "La": 7.61, "O": 65.4, "Si": 9.0}, "method": "One cell of this glass, which learned potentials quenched from the melt and DFT then relaxed. One cell's values scatter about the glass's. Springs kept the hot anions from pairing. So fast a quench leaves more disorder than a real glass has, and the composition may really crystallise or unmix. VASP then calculated the cells in r²SCAN+rVV10 at one k-point, without spin. A cell counts as relaxed if no force is over 0.15 eV/Å. A learned potential proposes how the ions follow a strain or a field, and directions in which it slides are pinned. That can leave one cell's modulus a fifth too high. The moduli are Voigt's averages, an upper bound. Neighbours are counted within 1.32 times the cation's usual distance to its three nearest anions, and their means are over the cations. The mean bond length averages each kind of bond's median. The formation energy is from the elements' crystals and molecules, whose runs had their own cutoff and k-meshes, with no correction. The electrons' responses are plain r²SCAN's. The spectrum is of independent electrons on a finer mesh, with the empty bands raised by HSE06's shift. Tauc's line is fitted where α is 30,000 to 200,000 per cm, and no gap is given where it ends well below the cells' lowest transitions. The index is at 633 nm, from ε∞ in a finite field, with that spectrum's dispersion.", "check_against_measurements": {"summary": "Against measurements on dense films and bulk glasses of oxides and oxynitrides, this method's mean error, and its root-mean-square error in a change, were: density 1% low and 5% (45 cases); Young's modulus 18% low and 21% (29 cases); index 1% high and 3% (34 cases); dielectric constant κ 3% low and 37% (76 cases); Tauc gap 13% low and 23% (31 cases, and 1 with no value). Over amorphous materials of all sorts, they were 1% high and 2% for 50 bond lengths, and 1% high and 13% for 53 coordination numbers. No formation energy or thermal conductivity was compared.", "properties": {"density": {"bar": "met", "least_change_taken_as_resolved": "12%"}, "Young's modulus": {"bar": "missed, with an error in a change of 21% (23% among films), against a bar of 11% and 64% for predicting no change", "least_change_taken_as_resolved": "26%"}, "refractive index": {"bar": "missed, with an error in a change of 4.1% among films, against a bar of 3.5% and 19% for predicting no change", "least_change_taken_as_resolved": "7%"}, "dielectric constant κ": {"bar": "missed, with an error in a change of 37% (45% among films), against a bar of 15% and 90% for predicting no change", "least_change_taken_as_resolved": "57%"}, "Tauc gap": {"bar": "missed, with an error in a change of 23%, against a bar of 9% and 39% for predicting no change", "least_change_taken_as_resolved": "26%"}, "mean bond length": {"bar": "missed, with an error in a change of 2.7% among films, against a bar of 2% and 22% for predicting no change", "least_change_taken_as_resolved": "4%"}, "mean coordination number": {"bar": "missed, with an error in a change of 13% (15% among films), against a bar of 10% and 69% for predicting no change", "least_change_taken_as_resolved": "17%"}}}, "atoms_in_the_cell": {"Hf": 18, "La": 8, "O": 66, "Si": 9}, "density_g_per_cm3": 7.025, "youngs_modulus_gpa": 109.182, "mean_coordination": 6.057, "mean_bond_length_angstrom": 2.15, "formation_energy_ev_per_atom": -3.562, "static_dielectric_constant": 15.876, "refractive_index": 1.95, "tauc_gap_ev": 5.804, "bulk_modulus_gpa": 97.373, "shear_modulus_gpa": 41.573, "electronic_dielectric_constant": 3.709, "hse06_gap_between_levels_at_gamma_ev": 5.413, "failures": [], "structure_from_the_learned_potential": {"cubic_cell_side_angstrom": 11.074, "positions_angstrom": {"Hf": [[3.858, 5.774, 0.53], [10.829, 0.665, 10.827], [1.982, 4.725, 8.373], [9.684, 8.73, 8.529], [9.869, 0.54, 6.976], [7.346, 7.619, 10.527], [10.232, 4.05, 3.054], [8.055, 3.327, 5.93], [1.334, 7.25, 3.381], [0.356, 3.095, 5.99], [6.543, 9.785, 8.086], [10.45, 6.296, 5.744], [1.596, 9.64, 8.946], [0.905, 9.966, 1.726], [5.432, 2.502, 10.95], [1.091, 9.786, 5.613], [7.936, 10.79, 0.858], [5.79, 7.625, 2.369]], "La": [[5.808, 3.134, 3.263], [7.653, 9.382, 4.367], [0.089, 6.27, 10.99], [3.499, 1.385, 6.443], [1.992, 2.752, 1.97], [4.249, 8.184, 5.941], [9.157, 3.534, 9.365], [4.23, 10.091, 0.186]], "O": [[2.595, 0.582, 8.622], [7.213, 8.836, 1.568], [5.662, 2.63, 6.603], [6.944, 6.32, 1.06], [9.619, 2.019, 5.45], [8.916, 1.216, 10.792], [4.984, 6.593, 10.063], [9.102, 4.939, 0.241], [0.687, 0.9, 1.643], [6.86, 4.689, 4.901], [3.675, 1.342, 10.88], [6.813, 3.631, 0.893], [4.177, 3.781, 0.857], [8.044, 0.133, 2.797], [3.186, 6.697, 4.332], [0.826, 9.334, 3.637], [10.522, 2.315, 7.773], [6.383, 2.833, 9.251], [0.804, 0.691, 6.023], [0.671, 5.059, 6.68], [3.672, 3.912, 3.958], [6.101, 7.252, 4.375], [0.819, 3.205, 4.037], [1.145, 2.087, 10.373], [2.384, 5.646, 10.371], [6.627, 9.603, 10.275], [1.627, 10.294, 10.899], [7.957, 1.863, 7.466], [10.021, 10.206, 0.931], [9.724, 4.398, 5.205], [0.845, 7.624, 5.414], [6.149, 0.835, 0.719], [5.005, 5.649, 2.61], [9.454, 6.872, 7.495], [9.163, 10.931, 4.966], [3.126, 8.495, 9.779], [3.002, 10.399, 2.204], [10.559, 9.541, 6.779], [4.98, 8.391, 8.145], [8.256, 4.661, 7.433], [2.479, 5.649, 2.222], [7.631, 8.03, 8.446], [6.196, 9.623, 6.111], [8.452, 10.395, 7.952], [3.239, 6.399, 7.936], [4.39, 1.108, 3.677], [4.25, 7.783, 1.221], [0.298, 4.142, 1.464], [2.388, 9.35, 7.098], [0.435, 8.042, 9.079], [8.553, 6.983, 4.919], [3.179, 10.222, 4.886], [6.703, 6.513, 6.744], [5.609, 0.543, 8.21], [5.187, 9.504, 3.316], [8.284, 4.714, 2.709], [7.585, 5.861, 9.442], [0.196, 4.721, 9.262], [7.396, 1.975, 4.454], [0.99, 7.898, 1.503], [3.217, 3.203, 9.169], [10.918, 6.045, 3.619], [10.806, 10.698, 9.04], [2.194, 3.122, 6.851], [9.564, 2.161, 2.912], [9.24, 7.994, 10.463]], "Si": [[3.597, 5.407, 3.421], [3.976, 10.626, 3.504], [6.365, 1.954, 7.88], [2.592, 1.806, 9.704], [7.81, 4.897, 1.19], [4.021, 7.363, 8.998], [8.812, 1.205, 3.974], [7.119, 6.259, 5.187], [7.886, 6.282, 7.903]]}}, "structure_relaxed_by_dft": {"cubic_cell_side_angstrom": 11.001, "positions_angstrom": {"Hf": [[3.828, 5.75, 0.556], [10.75, 0.695, 10.729], [2.005, 4.678, 8.317], [9.615, 8.663, 8.48], [9.797, 0.526, 6.924], [7.284, 7.591, 10.49], [10.188, 4.016, 3.013], [8.014, 3.296, 5.867], [1.333, 7.198, 3.348], [0.375, 3.053, 5.968], [6.485, 9.754, 8.039], [10.411, 6.252, 5.718], [1.588, 9.57, 8.883], [0.839, 9.898, 1.697], [5.306, 2.532, 10.784], [1.081, 9.72, 5.558], [7.835, 10.761, 0.795], [5.74, 7.576, 2.362]], "La": [[5.8, 3.075, 3.183], [7.585, 9.332, 4.351], [0.095, 6.233, 10.892], [3.523, 1.329, 6.388], [2.041, 2.692, 1.983], [4.202, 8.084, 5.95], [9.032, 3.521, 9.321], [4.196, 10.03, 0.203]], "O": [[2.632, 0.538, 8.589], [7.145, 8.778, 1.505], [5.604, 2.612, 6.531], [6.917, 6.282, 1.088], [9.572, 1.995, 5.38], [8.83, 1.248, 10.662], [5.006, 6.582, 10.043], [9.072, 4.895, 0.288], [0.653, 0.915, 1.601], [6.789, 4.649, 4.873], [3.572, 1.321, 10.922], [6.736, 3.612, 0.82], [4.139, 3.766, 0.889], [7.966, 0.118, 2.759], [3.171, 6.617, 4.342], [0.767, 9.271, 3.598], [10.416, 2.321, 7.713], [6.397, 2.886, 9.159], [0.817, 0.704, 5.985], [0.744, 5.037, 6.619], [3.664, 3.839, 3.94], [6.051, 7.225, 4.354], [0.824, 3.164, 4.009], [1.123, 2.114, 10.217], [2.412, 5.621, 10.256], [6.61, 9.608, 10.21], [1.584, 10.247, 10.817], [7.893, 1.816, 7.378], [9.91, 10.161, 0.881], [9.694, 4.366, 5.192], [0.885, 7.575, 5.371], [6.06, 0.89, 0.688], [4.985, 5.603, 2.603], [9.382, 6.813, 7.448], [9.157, 10.831, 4.899], [3.085, 8.42, 9.749], [2.932, 10.348, 2.193], [10.486, 9.452, 6.722], [4.948, 8.378, 8.142], [8.161, 4.631, 7.364], [2.464, 5.605, 2.228], [7.555, 7.979, 8.404], [6.102, 9.62, 6.073], [8.394, 10.314, 7.888], [3.283, 6.352, 7.864], [4.328, 1.106, 3.678], [4.167, 7.738, 1.254], [0.35, 4.096, 1.448], [2.386, 9.288, 7.049], [0.437, 7.958, 8.998], [8.501, 6.928, 4.9], [3.147, 10.11, 4.847], [6.613, 6.487, 6.711], [5.541, 0.583, 8.212], [5.157, 9.461, 3.249], [8.193, 4.606, 2.715], [7.568, 5.809, 9.412], [0.215, 4.693, 9.17], [7.344, 1.921, 4.426], [0.991, 7.842, 1.468], [3.381, 3.132, 9.181], [10.831, 6.01, 3.587], [10.731, 10.624, 8.949], [2.194, 3.054, 6.912], [9.504, 2.133, 2.849], [9.187, 7.95, 10.408]], "Si": [[3.586, 5.341, 3.426], [3.932, 10.549, 3.474], [6.317, 1.97, 7.821], [2.597, 1.773, 9.654], [7.746, 4.843, 1.191], [4.011, 7.313, 8.971], [8.766, 1.176, 3.915], [7.057, 6.215, 5.159], [7.808, 6.243, 7.862]]}}, "run_times": ["melt and quench on the learned potential PET-MAD-S 1.6 (with VASP's single points, to correct its pressure), 6 runs (96 to 101 atoms): 4,659 to 8,753 s each on 4 vCPUs (AMD EPYC, Intel Xeon).", "r²SCAN+rVV10 relaxation in VASP, 6 runs (96 to 101 atoms): 465 to 3,992 s each on 16 vCPUs (AMD EPYC).", "r²SCAN response to a field in VASP, 4 runs (96 to 101 atoms): 1,265 to 2,604 s each on 16 vCPUs (AMD EPYC, Intel Xeon).", "r²SCAN+rVV10 force constants in VASP, 4 runs (96 to 101 atoms): 680 to 2,619 s each on 16 vCPUs (AMD EPYC, Intel Xeon).", "r²SCAN+rVV10 elastic constants in VASP, 6 runs (96 to 101 atoms): 1,608 to 3,398 s each on 16 vCPUs (AMD EPYC, Intel Xeon).", "HSE06 levels in VASP, 4 runs (96 to 101 atoms): 178 to 371 s each on 16 vCPUs (AMD EPYC, Intel Xeon).", "r²SCAN optical spectrum in VASP, 4 runs (96 to 101 atoms): 970 to 1,232 s each on 16 vCPUs (AMD EPYC, Intel Xeon)."]}